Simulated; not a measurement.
{"formula": "TbFeO3", "space_group": "Pnma", "property": "relaxed structure and ground state", "method": {"name": "r²SCAN+rVV10", "program": "our DFT code", "in_general": "The crystal is relaxed with density functional theory in our DFT code, a plane-wave PAW code, using r²SCAN+rVV10, with spin. That is r²SCAN, a meta-GGA functional, with the nonlocal rVV10 term for dispersion forces. DFT starts from a learned potential's guess (PET-MAD or PET-OMat) where that lies near the starting structure, and from the starting structure too where the guess goes far. A few collinear magnetic orders are tried wherever a moment survives, and the relaxation keeps the starting symmetry unless such an order lowers it. All this is at 0 K, for perfectly ordered crystals, without zero-point energy, spin–orbit coupling or a Hubbard U.", "caveats": ["Holding 4f in the core leaves false steps in formation energy. Beyond La's own error against measurement, our sesquioxides in plain r²SCAN are bound too weakly by 0.4 eV for each Pr, 0.25 for Nd and 0.1 for Sm, and too strongly by up to 0.1 for Tb to Er and 0.2 for Tm.", "The steps are smaller in alloys. The energy above competing phases mostly cancels these steps. A frozen 4f shell overstates the lanthanides' contraction. In our r²SCAN tests against measured cells, insulators' volumes were typically 2% too large with Pr or Nd and 1 to 2% too small with Dy to Tm, against 0.5% too large with Y, La or Lu.", "Our PAW files hold the 4f electrons of Tb in the core, as those of a trivalent ion, so its 4f moments and levels are left out unless a method treats that shell by name."]}, "notes": ["Tb is calculated as trivalent, with its 4f electrons held in the core, so their moment and levels are left out. Its PAW file is pslibrary's, regenerated by Quantum ESPRESSO 7.5's atomic code with an added f projector that was set by agreement with VASP.", "Holding 4f in the core leaves false steps in formation energy. Beyond La's own error against measurement, our sesquioxides in plain r²SCAN are bound too weakly by 0.4 eV for each Pr, 0.25 for Nd and 0.1 for Sm, and too strongly by up to 0.1 for Tb to Er and 0.2 for Tm. Gd's and Lu's, with 4f in the valence, are 0.15 and 0.2 too weak on that scale. The steps are smaller in alloys. The energy above competing phases mostly cancels these steps. A frozen 4f shell overstates the lanthanides' contraction. In our r²SCAN tests against measured cells, insulators' volumes were typically 2% too large with Pr or Nd and 1 to 2% too small with Dy to Tm, against 0.5% too large with Y, La or Lu."], "values": {"volume_Å3_per_atom": 11.17, "density_g_per_cm3": 7.81, "band_gap_eV": 1.63, "least_direct_gap_eV": 1.63, "magnetic_order_without_4f_moments": "antiferromagnetic", "net_spin_moment_without_4f_moments_μB_per_formula_unit": 0.0, "largest_atomic_spin_moment_without_4f_moments_μB": 3.79}, "structure": {"cell": {"a": 5.597, "b": 7.581, "c": 5.263}, "sites": [["Tb", "4c", 0.0698, 0.25, 0.4811], ["Fe", "4a", 0, 0, 0], ["O", "4c", 0.464, 0.25, 0.6078], ["O", "8d", 0.1961, 0.5554, 0.6932]], "relaxed_in": "r²SCAN+rVV10", "starting_structure": "a measured one from the Crystallography Open Database", "before_relaxation": {"space_group": "Pnma", "cell": {"a": 5.602, "b": 7.635, "c": 5.326}, "sites": [["Tb", "4c", 0.066, 0.25, 0.4815], ["Fe", "4a", 0, 0, 0], ["O", "4c", 0.458, 0.25, 0.61], ["O", "8d", 0.194, 0.553, 0.692]]}}, "measured": ["Measured at an unlisted temperature: a = 5.602 Å, b = 7.635 Å and c = 5.326 Å (Bertaut et al., Solid State Communications, 1967; COD 1008091). The relaxed volume is 2.0% smaller. In the measured cell, the relaxed fractional coordinates put every atom within 0.04 Å of its measured place."], "notes_on_the_results": {"notes": ["Relaxed TbFeO₃: space group Pnma, 20 atoms in the primitive cell, 11.17 Å³ per atom, 7.81 g/cm³", "Neighbours: Tb has 8 O at 2.24 to 2.67 Å [1 more O at 3.16 Å]. Fe has 6 O (2 at 1.99, 2 at 2.00 and 2 at 2.03 Å) [FeO₆ octahedron]. O1 has 2 Fe at 1.99 Å (145° apart) and 2 Tb at 2.24 and 2.31 Å. O2 has 2 Fe at 2.00 and 2.03 Å (145° apart) and 3 Tb (1 at 2.29, 1 at 2.49 and 1 at 2.67 Å). The shortest Tb–Fe distance is 3.07 Å, Tb–Tb 3.71 Å and Fe–Fe 3.79 Å.", "Formation energy: −2.895 eV per atom, from hcp Tb (space group P6_3/mmc), ferromagnetic bcc Fe (space group Im-3m) and O₂ molecules.", "Magnetism: antiferromagnetic, with no net moment. Spins are opposed in all of the Fe–Fe pairs at 3.79 Å and in all at 3.84 Å. The spins form alternating (110) layers, 2.3 Å apart. The pairs that O bridges at over 140° are Fe–O–Fe at 3.79 Å (145°) and 3.84 Å (145°), all opposed. The moments within atomic spheres, whose radii are about 0.4 of each atom's shortest bond and so grow with it, are Fe ±3.79 μB. Tb's 4f moment is left out, since its 4f electrons are held in the core.", "This is the lowest state found from 18 collinear starts. On the structure relaxed from parallel spins, rougher runs with fewer k-points give the states these energies in meV per Fe, by the share of Fe–Fe pairs that are opposed: this order (all at 3.81 Å, all at 3.86 Å and none at 5.29 Å), −281; half at 3.81 Å, all at 3.86 Å and none at 5.29 Å, −243; none at 3.81 Å, all at 3.86 Å and none at 5.29 Å, −202; all at 3.81 Å, half at 3.86 Å and none at 5.29 Å, −202; parallel, 0. With each relaxed and with the full k-points, this state lies 291 meV per Fe below parallel spins. The list leaves out further states, from −199 up.", "Band gap (r²SCAN+rVV10): 1.63 eV, direct, at the zone-boundary point k = (0, 0.5, 0.5). Here k is in the reciprocal axes of the conventional cell."]}, "run_times": {"this_calculation": ["The learned potential PET-OMat, first guess at the structure, which DFT may not use (20 atoms): 7 s on 4 vCPUs (AMD EPYC).", "Our DFT code, r²SCAN+rVV10 single point, 3 runs (20 atoms): from 11 s (72 k-points, light settings) to 55 s (64 k-points, spin-polarised, light settings) on 4 vCPUs, summing to 1.8 min.", "Our DFT code, r²SCAN+rVV10 single point, 21 runs (spin-polarised): from 9 s (20 atoms, 72 k-points, light settings) to 45 s (20 atoms, 180 k-points) on 16 vCPUs, summing to 6.3 min.", "Our DFT code, r²SCAN+rVV10 relaxation, 2 runs (20 atoms, spin-polarised): 47 s (90 k-points, 6 steps) and 64 s (54 k-points, 8 steps) on 16 vCPUs (AMD EPYC).", "Our DFT code, r²SCAN+rVV10 single point with band energies, 2 runs (20 atoms, 180 k-points, spin-polarised): 37 s (bands at 102 k-points) and 41 s (bands at 35 k-points) on 16 vCPUs.", "Together these used 2.7 vCPU-hours."]}}